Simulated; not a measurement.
{"formula": "RaThSb2", "space_group": "R-3m", "property": "Mössbauer parameters", "of": {"nucleus": "121Sb"}, "method": {"name": "r²SCAN+rVV10", "program": "dft", "known_error": "In our tests its isomer shifts missed 16 measured ones by 0.5 mm/s on average, and its quadrupole couplings missed 83 measured ones of various elements, three of them Sb's, by 10% in the median."}, "notes": ["The parameters are for atoms at rest. Velocities are for the γ ray of 37.13 keV. The coupling is eQVzz, for the ground level's tabulated quadrupole moment Q of −543 mb (Stone, IAEA, INDC(NDS)-0833, 2021).", "The isomer shift is against InSb, from the density at the nucleus by a straight line that is fitted to the measured shifts of 16 sites. In our tests that line put InSb itself at +0.47 mm/s, and not at zero. How well it ranks similar crystals hasn't been tested.", "Spin–orbit coupling is left out, which can move the gradients at and beside Th and Sb. In our tests it moved some heavy elements' by next to nothing, and Bi's in Bi₂Se₃ by over half.", "The remaining notes are on the crystal's structure and ground state.", "Nearly all the compounds of Ra from which the hull is built are copies of like elements' compounds, so a missing competing phase is likelier than usual.", "With spin–orbit coupling a gap in r²SCAN+rVV10 is usually too narrow, so it needn't be nearer the real one than the gap without."], "caution": "The crystal's structure or ground state is in some doubt; see the notes after the results.", "values": {"sites": {"Sb": {"isomer_shift_mm_per_s": 1.04, "quadrupole_coupling_mm_per_s": -0.57, "Vzz_1e21_V_per_m2": 1.3, "asymmetry": 0, "Vzz_axis": "along c"}}}, "structure": {"cell": {"a": 4.709, "c": 24.386}, "sites": [["Ra", "3a", 0, 0, 0], ["Th", "3b", 0, 0, 0.5], ["Sb", "6c", 0, 0, 0.2368]], "relaxed_in": "r²SCAN+rVV10", "starting_structure": "a guess, made by putting other elements into another crystal's structure, with its cell estimated from like compounds, by learned potentials and a fit to DFT's volumes"}, "ground_state": {"method": "r²SCAN+rVV10", "program": "dft", "energy_above_hull_meV_per_atom": 0, "magnetic_order": "none"}, "notes_on_the_results": {"notes": ["By Löwdin's projections, Sb's valence shell holds 1.51 s and 3.88 p electrons, of which the p orbital along the axis of Vzz holds 1.29 electrons, and the two across it 1.30 each on average. These counts move charge from anions to cations, so they compare only between sites with like neighbours, and to about 0.03 electron. In our tests an imbalance of under 0.2 electron followed the gradient poorly. In a few test crystals an s electron was worth about −19 mm/s of shift, and a p electron +1.", "The remaining notes are on the crystal's structure and ground state.", "In r²SCAN+rVV10, a gap as narrow as this crystal's is often half the real one, or less."]}, "run_times": {"this_property": ["r²SCAN+rVV10 single point with electric field gradients (4 atoms, 256 k-points): 30 s on 4 vCPUs (Intel Xeon).", "r²SCAN+rVV10 single point (4 atoms, 256 k-points): 31 s on 4 vCPUs (Intel Xeon).", "Together these used 4.1 vCPU-minutes."]}}